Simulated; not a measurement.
{"formula": "Cu3Ag", "space_group": "P4/nmm", "property": "orbital make-up of the electronic states", "method": {"name": "r²SCAN, with Löwdin's projections of the states", "program": "our DFT code", "known_error": "In our tests on 61 crystals, our DFT code and VASP agreed within 0.05 eV on a centre and 1 point on a share nine times in ten, but another choice of orbitals often changes a share by 10 to 60% of itself, and typically moves a centre by 0.1 eV, or by 0.3 for an early metal's d and 0.7 for a metal's p."}, "notes": ["Our DFT code projects the states on free atoms' orbitals, made orthogonal by Löwdin's method, and our own script averages over energy, so counts and shares are approximate.", "A shell's centre is the mean energy of the middle 80% of its filled states, over all its element's atoms, and its marks are the means around their 10% and 90% points. Its count includes its share of the bonds, so a formally empty shell has one too.", "Energies are from the Fermi level, and states are counted down to −12 eV. A shell may have gaps between its marks, so its centre is a mean and needn't be a level. Weight in a distant band can pull a mark far out, and the centre too.", "Densities of states are of both spins, and are converged to about 5%, except beside narrow peaks and in dips. Those at the Fermi level are averaged over about 0.1 eV, so beside a steep edge they take in its tail."], "caution": "Some of these results are doubtful; see the notes after them.", "structure": {"origin_choice": 2, "cell": {"a": 2.772, "c": 13.468}, "sites": [["Cu", "2c", 0.25, 0.25, 0.056], ["Cu", "2c", 0.25, 0.25, 0.2796], ["Cu", "2c", 0.25, 0.25, 0.8324], ["Ag", "2c", 0.25, 0.25, 0.5814]], "relaxed_in": "r²SCAN", "starting_structure": "a calculated one from the Open Quantum Materials Database"}, "values": {"filled_shells": {"Cu 3d": {"electrons_per_atom": 9.8, "centre_eV": -2.91, "lower_mark_eV": -4.5, "upper_mark_eV": -1.8}, "Ag 4d": {"electrons_per_atom": 9.9, "centre_eV": -5.03, "lower_mark_eV": -6.4, "upper_mark_eV": -3.3}}, "states_at_the_fermi_level_per_eV_per_atom": 0.29, "mean_states_per_eV_per_atom_in_ranges_from_the_fermi_level": {"−1.5 to 0 eV": 0.32, "−0.3 to 0 eV": 0.29, "0 to 0.3 eV": 0.29, "0 to 1.5 eV": 0.26}, "shares_at_the_fermi_level_percent": {"Cu 3d": 25, "Ag 4d": 4, "the rest": 71}, "states_at_the_fermi_level_per_eV_per_atom_of_its_element": {"Cu 3d": 0.099, "Ag 4d": 0.043}}, "ground_state": {"method": "r²SCAN", "program": "our DFT code", "energy_above_hull_meV_per_atom": 57, "magnetic_order": "none"}, "notes_on_the_results": {"notes": ["Within 1.5 eV of the Fermi level the density of states, per eV and atom and averaged over about 0.1 eV, is highest (0.74) at the lower end of that range. Within 1.5 eV of the Fermi level it is lowest (0.24) at the upper end of that range.", "The rest of the states lies in shells that aren't named, such as most elements' outer s, or in no orbital, as between the atoms. At the Fermi level it is so large that the named shells are a poor description. Most metals' empty p shells aren't projected on, so their neighbours' counts and shares take in part of that weight.", "The remaining notes are on the crystal's structure and ground state.", "The crystal's relaxation began in space group Pmmn with 8 atoms in the primitive cell, and ended within 0.03 Å of the higher symmetry of space group P4/nmm.", "Learned potentials relaxed some other structures of this formula and put them higher, and DFT didn't calculate them, so one may still be lower."]}, "run_times": {"this_property": ["Our DFT code, r²SCAN single point with density of states (8 atoms, 507 k-points, 2,880-point k-mesh for the density of states): 19 s on 16 vCPUs (AMD EPYC)."]}}